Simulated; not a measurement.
{"formula": "Mn3Fe2SiC", "space_group": "Cmcm", "property": "orbital make-up of the electronic states", "method": {"name": "r²SCAN, with Löwdin's projections of the states", "program": "our DFT code", "known_error": "In our tests on 61 crystals, our DFT code and VASP agreed within 0.05 eV on a centre and 1 point on a share nine times in ten, but another choice of orbitals often changes a share by 10 to 60% of itself, and typically moves a centre by 0.1 eV, or by 0.3 for an early metal's d and 0.7 for a metal's p."}, "notes": ["Our DFT code projects the states on free atoms' orbitals, made orthogonal by Löwdin's method, and our own script averages over energy, so counts and shares are approximate.", "A shell's centre is the mean energy of the middle 80% of its filled states, over all its element's atoms, and its marks are the means around their 10% and 90% points. Its count includes its share of the bonds, so a formally empty shell has one too.", "Energies are from the Fermi level, and states are counted down to −12 eV, or −17 for Si 3p and C 2p. A shell may have gaps between its marks, so its centre is a mean and needn't be a level. Weight in a distant band can pull a mark far out, and the centre too.", "Densities of states are of both spins, and are converged to about 5%, except beside narrow peaks and in dips. Those at the Fermi level are averaged over about 0.1 eV, so beside a steep edge they take in its tail.", "The rest of the states lies in shells that aren't named, such as most elements' outer s, or in no orbital, as between the atoms. Most metals' empty p shells aren't projected on, so their neighbours' counts and shares take in part of that weight.", "The remaining notes are on the crystal's structure and ground state.", "r²SCAN puts the magnetic metals Cr, Fe and Co too low in energy beside many of their compounds, so one that has been made can seem unstable, most of all where that element is among its competing phases.", "r²SCAN can give a metal moments that are too large, or that the real one lacks, and can choose the wrong order.", "r²SCAN's large moments on Mn made several metals' volumes over 5% too large in our tests."], "structure": {"cell": {"a": 10.133, "b": 8.031, "c": 7.65}, "sites": [["Mn", "4c", 0, 0.0546, 0.25], ["Mn", "4c", 0, 0.6266, 0.25], ["Mn", "16h", 0.1421, 0.165, 0.5603], ["Fe", "8e", 0.3678, 0, 0], ["Fe", "8g", 0.1291, 0.3184, 0.25], ["Si", "8g", 0.2483, 0.0714, 0.25], ["C", "8f", 0, 0.3186, 0.0529]], "relaxed_in": "r²SCAN", "starting_structure": "a calculated one from the Materials Project"}, "values": {"filled_shells": {"Mn 3d": {"electrons_per_atom": 5.6, "centre_eV": -2.91, "lower_mark_eV": -4.9, "upper_mark_eV": -0.9}, "Fe 3d": {"electrons_per_atom": 6.8, "centre_eV": -2.54, "lower_mark_eV": -5.4, "upper_mark_eV": -0.7}, "Si 3p": {"electrons_per_atom": 3.3, "centre_eV": -4.45, "lower_mark_eV": -6.7, "upper_mark_eV": -1.6}, "C 2p": {"electrons_per_atom": 3.6, "centre_eV": -5.13, "lower_mark_eV": -6.9, "upper_mark_eV": -1.8}}, "states_at_the_fermi_level_per_eV_per_atom": 0.37, "mean_states_per_eV_per_atom_in_ranges_from_the_fermi_level": {"−1.5 to 0 eV": 0.78, "−0.3 to 0 eV": 0.53, "0 to 0.3 eV": 0.42, "0 to 1.5 eV": 0.66}, "shares_at_the_fermi_level_percent": {"Mn 3d": 43, "Fe 3d": 36, "Si 3p": 5, "C 2p": 5, "the rest": 11}, "states_at_the_fermi_level_per_eV_per_atom_of_its_element": {"Mn 3d": 0.37, "Fe 3d": 0.46, "Si 3p": 0.14, "C 2p": 0.12}}, "ground_state": {"method": "r²SCAN", "program": "our DFT code", "energy_above_hull_meV_per_atom": 38, "magnetic_order": "antiferromagnetic"}, "notes_on_the_results": {"notes": ["Within 1.5 eV of the Fermi level the density of states, per eV and atom and averaged over about 0.1 eV, is highest (1.02) at −1.40 eV. Within 1.5 eV of the Fermi level it is lowest (0.33) at +0.10 eV.", "The remaining notes are on the crystal's structure and ground state.", "The crystal's relaxation began in space group Cmc2_1 with 28 atoms in the primitive cell, and ended within 0.03 Å of the higher symmetry of space group Cmcm."]}, "run_times": {"this_property": ["Our DFT code, r²SCAN single point with density of states (56 atoms, 100 k-points, 504-point k-mesh for the density of states, spin-polarised): 23 min on 16 vCPUs (Intel Xeon)."]}}